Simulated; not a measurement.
{"formula": "Mg2WMoN4", "space_group": "P-6m2", "property": "elastic stiffness", "method": {"name": "r²SCAN, from the stresses under strains of about 1% with the atoms relaxed, at 0 K", "program": "dft", "known_error": "In our tests of r²SCAN on semiconductors and insulators without moments, the bulk modulus was typically 6% from the measured one (167 crystals), and the shear modulus 4%, mostly too high (57)."}, "notes": ["The constants are the independent ones, in Voigt's notation, with x along a and y in the plane of a and b.", "The first three moduli are a polycrystal's, as Hill's means of Reuss's and Voigt's bounds, and they give the sound speeds and the Debye temperature. The hydrostatic bulk modulus is a single crystal's, in the limit of zero pressure. The minimum conductivity is Cahill's estimate of what vibrations alone would carry in the same solid fully disordered, at high temperature, and isn't the crystal's.", "An elastically stable crystal can still have unstable vibrations.", "The values leave out spin–orbit coupling."], "values": {"bulk_modulus_GPa": 272, "shear_modulus_GPa": 208, "young_modulus_GPa": 498, "poisson_ratio": 0.19, "elastically_stable": true, "elastic_constants_GPa": {"C11": 599, "C12": 170, "C13": 89.1, "C33": 560, "C44": 183}, "density_g_per_cm3": 8.26, "hydrostatic_bulk_modulus_GPa": 271, "bulk_modulus_bounds_GPa": [271, 273], "shear_modulus_bounds_GPa": [207, 210], "universal_anisotropy_index": 0.09, "bulk_over_shear_modulus": 1.3, "young_moduli_along_x_y_z_GPa": [543, 543, 539], "linear_compressibilities_along_x_y_z_per_TPa": [1.14, 1.14, 1.42], "longitudinal_sound_speed_km_per_s": 8.16, "transverse_sound_speed_km_per_s": 5.02, "mean_sound_speed_km_per_s": 5.54, "debye_temperature_K": 775, "minimum_lattice_thermal_conductivity_W_per_m_K": 2.2}, "structure": {"cell": {"a": 2.909, "c": 10.546}, "sites": [["Mg", "2g", 0, 0, 0.2505], ["W", "1c", "1/3", "2/3", 0], ["Mo", "1f", "2/3", "1/3", 0.5], ["N", "2h", "1/3", "2/3", 0.3777], ["N", "2i", "2/3", "1/3", 0.1231]], "relaxed_in": "r²SCAN", "starting_structure": "a calculated one from the Open Quantum Materials Database"}, "ground_state": {"method": "r²SCAN", "program": "dft", "energy_above_hull_meV_per_atom": 0, "magnetic_order": "none"}, "notes_on_the_results": {"notes": ["The remaining notes are on the crystal's structure and ground state.", "At its size, the gap in r²SCAN is typically 20 to 40% too narrow, by our tests, and can be under half the real one."]}, "run_times": {"this_property": ["r²SCAN relaxation in a fixed cell for the elastic constants, 2 runs (8 atoms, 784 k-points, 4 steps): 25 to 30 s each on 4 vCPUs.", "r²SCAN relaxation in a fixed cell for the elastic constants, 2 runs (8 atoms, 784 k-points, 4 steps): 23 s each on 16 vCPUs.", "Together these used 16 vCPU-minutes."]}}